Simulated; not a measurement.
{"formula": "WO3", "space_group": "P-42_1m", "property": "orbital make-up of the electronic states", "method": {"name": "r²SCAN, with Löwdin's projections of the states", "program": "our DFT code", "known_error": "In our tests on 61 crystals, our DFT code and VASP agreed within 0.05 eV on a centre and 1 point on a share nine times in ten, but another choice of orbitals often changes a share by 10 to 60% of itself, and typically moves a centre by 0.1 eV, or by 0.3 for an early metal's d and 0.7 for a metal's p."}, "notes": ["Our DFT code projects the states on free atoms' orbitals, made orthogonal by Löwdin's method, and our own script averages over energy, so counts and shares are approximate.", "A shell's centre is the mean energy of the middle 80% of its filled states, over all its element's atoms, and its marks are the means around their 10% and 90% points. Its count includes its share of the bonds, so a formally empty shell has one too.", "What a shell has below the lowest energy that is counted, as in the 2s bands of N, O and F, is left out, so its count can be short.", "Energies are from the valence-band top, and states are counted down to −12 eV. A shell may have gaps between its marks, so its centre is a mean and needn't be a level. Weight in a distant band can pull a mark far out, and the centre too.", "The shares of the highest filled and the lowest empty state are means over any states that are degenerate with them. Those within 0.3 eV can differ, since a flatter band nearby can outweigh that state.", "The rest of the states lies in shells that aren't named, such as most elements' outer s, or in no orbital, as between the atoms. Most metals' empty p shells aren't projected on, so their neighbours' counts and shares take in part of that weight.", "These states are calculated without spin–orbit coupling, which would split W 5d.", "The remaining notes are on the crystal's structure and ground state.", "A crystal with this formula and space group has been made, but this one began from another, predicted structure, and needn't have the same arrangement of atoms.", "The gap in r²SCAN is typically 20 to 30% too narrow, by our tests.", "With spin–orbit coupling a gap in r²SCAN is usually too narrow, so it needn't be nearer the real one than the gap without."], "caution": "The crystal's structure or ground state is in some doubt; see the notes after the results.", "values": {"filled_shells": {"W 5d": {"electrons_per_atom": 3.0, "centre_eV": -4.33, "lower_mark_eV": -6.3, "upper_mark_eV": -2.4}, "O 2p": {"electrons_per_atom": 4.8, "centre_eV": -2.67, "lower_mark_eV": -5.6, "upper_mark_eV": -0.5}}, "shares_within_0.3_eV_of_the_valence_band_top_percent": {"O 2p": 99, "W 5d": 1, "the rest": 1}, "shares_within_0.3_eV_of_the_conduction_band_bottom_percent": {"W 5d": 74, "O 2p": 24, "the rest": 2}, "shares_of_the_highest_filled_state_percent": {"O 2p": 99, "the rest": 1}, "shares_of_the_lowest_empty_state_percent": {"W 5d": 72, "O 2p": 26, "the rest": 2}}, "structure": {"cell": {"a": 12.007, "c": 3.97}, "sites": [["W", "2c", 0, 0.5, 0.0831], ["W", "8f", 0.0767, 0.207, 0.9293], ["O", "2c", 0, 0.5, 0.5208], ["O", "4e", 0.2879, 0.7879, 0.0163], ["O", "8f", 0.0031, 0.3446, 0.0073], ["O", "8f", 0.0689, 0.8579, 0.9958], ["O", "8f", 0.0761, 0.2069, 0.491]], "relaxed_in": "r²SCAN", "starting_structure": "a calculated one from the Alexandria database"}, "ground_state": {"method": "r²SCAN", "program": "our DFT code", "energy_above_hull_meV_per_atom": 10, "magnetic_order": "none"}, "notes_on_the_results": {"notes": ["The remaining notes are on the crystal's structure and ground state.", "The crystal lies 10 meV per atom above another structure of this formula, a measured one (COD 2106293) in space group P-1.", "The ground state's band edges weren't searched for again with spin–orbit coupling, so its gap with that may be too wide."]}, "run_times": {"this_property": ["Our DFT code, r²SCAN single point with density of states (40 atoms, 63 k-points, 350-point k-mesh for the density of states): 2.1 min on 16 vCPUs (AMD EPYC)."]}}